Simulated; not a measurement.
{"formula": "Co2Ni6Ir", "space_group": "C2/m", "property": "orbital make-up of the electronic states", "method": {"name": "r²SCAN, with Löwdin's projections of the states", "program": "our DFT code", "known_error": "In our tests on 61 crystals, our DFT code and VASP agreed within 0.05 eV on a centre and 1 point on a share nine times in ten, but another choice of orbitals often changes a share by 10 to 60% of itself, and typically moves a centre by 0.1 eV, or by 0.3 for an early metal's d and 0.7 for a metal's p."}, "notes": ["Our DFT code projects the states on free atoms' orbitals, made orthogonal by Löwdin's method, and our own script averages over energy, so counts and shares are approximate.", "A shell's centre is the mean energy of the middle 80% of its filled states, over all its element's atoms, and its marks are the means around their 10% and 90% points. Its count includes its share of the bonds, so a formally empty shell has one too.", "Energies are from the Fermi level, and states are counted down to −12 eV. A shell may have gaps between its marks, so its centre is a mean and needn't be a level. Weight in a distant band can pull a mark far out, and the centre too.", "Densities of states are of both spins, and are converged to about 5%, except beside narrow peaks and in dips. Those at the Fermi level are averaged over about 0.1 eV, so beside a steep edge they take in its tail.", "The rest of the states lies in shells that aren't named, such as most elements' outer s, or in no orbital, as between the atoms. Most metals' empty p shells aren't projected on, so their neighbours' counts and shares take in part of that weight.", "These states are calculated without spin–orbit coupling, which would split Ir 5d.", "The remaining notes are on the crystal's structure and ground state.", "r²SCAN puts the magnetic metals Cr, Fe and Co too low in energy beside many of their compounds, so one that has been made can seem unstable, most of all where that element is among its competing phases.", "The magnetic orders were compared without spin–orbit coupling, which is strong on Ir, and can change which is lowest.", "r²SCAN can give a metal moments that are too large, or that the real one lacks, and can choose the wrong order."], "values": {"filled_shells": {"Co 3d": {"electrons_per_atom": 7.7, "centre_eV": -2.92, "lower_mark_eV": -5.1, "upper_mark_eV": -0.7}, "Ni 3d": {"electrons_per_atom": 8.8, "centre_eV": -2.41, "lower_mark_eV": -4.5, "upper_mark_eV": -0.8}, "Ir 5d": {"electrons_per_atom": 8.1, "centre_eV": -3.73, "lower_mark_eV": -5.9, "upper_mark_eV": -0.8}}, "states_at_the_fermi_level_per_eV_per_atom": 0.86, "mean_states_per_eV_per_atom_in_ranges_from_the_fermi_level": {"−1.5 to 0 eV": 1.48, "−0.3 to 0 eV": 0.83, "0 to 0.3 eV": 0.97, "0 to 1.5 eV": 0.84}, "shares_at_the_fermi_level_percent": {"Ni 3d": 60, "Co 3d": 22, "Ir 5d": 8, "the rest": 9}, "states_at_the_fermi_level_per_eV_per_atom_of_its_element": {"Co 3d": 0.87, "Ni 3d": 0.78, "Ir 5d": 0.63}}, "structure": {"cell": {"a": 8.009, "b": 3.515, "c": 7.549, "beta": 109.84}, "sites": [["Co", "4i", 0.3301, 0, 0.7691], ["Ni", "4i", 0.0006, 0, 0.663], ["Ni", "4i", 0.3337, 0, 0.1149], ["Ni", "4i", 0.3331, 0, 0.4476], ["Ir", "2a", 0, 0, 0]], "relaxed_in": "r²SCAN", "starting_structure": "a calculated one from the Alexandria database"}, "ground_state": {"method": "r²SCAN", "program": "our DFT code", "energy_above_hull_meV_per_atom": 22, "magnetic_order": "ferromagnetic"}, "notes_on_the_results": {"notes": ["Within 1.5 eV of the Fermi level the density of states, per eV and atom and averaged over about 0.1 eV, is highest (2.51) at −1.40 eV. Within 1.5 eV of the Fermi level it is lowest (0.31) at the upper end of that range."]}, "run_times": {"this_property": ["Our DFT code, r²SCAN single point with density of states (9 atoms, 12×12×12 k-mesh, 21×21×21 k-mesh for the density of states, spin-polarised): 5.3 min on 16 vCPUs (AMD EPYC)."]}}